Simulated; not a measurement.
{"material": "amorphous La₄₈Ba₂₄Al₁₇Ti₁₁ oxide", "family": "optical oxide films and glasses", "design": {"base": "La", "second": "Ba", "second_percent": 24, "third": "Al", "third_percent": 17, "fourth": "Ti", "fourth_percent": 11}, "nominal_atomic_percent": {"Al": 6.98, "Ba": 9.86, "La": 19.71, "O": 58.93, "Ti": 4.52}, "method": "One cell of this glass, which learned potentials quenched from the melt and DFT then relaxed. One cell's values scatter about the glass's. Springs kept the hot anions from pairing. So fast a quench leaves more disorder than a real glass has, and the composition may really crystallise or unmix. VASP then calculated the cells in r²SCAN+rVV10 at one k-point, without spin. A cell counts as relaxed if no force is over 0.15 eV/Å. A learned potential proposes how the ions follow a strain or a field, and directions in which it slides are pinned. That can leave one cell's modulus a fifth too high. The moduli are Voigt's averages, an upper bound. Neighbours are counted within 1.32 times the cation's usual distance to its three nearest anions, and their means are over the cations. The mean bond length averages each kind of bond's median. The formation energy is from the elements' crystals and molecules, whose runs had their own cutoff and k-meshes, with no correction. The electrons' responses are plain r²SCAN's. The spectrum is of independent electrons on a finer mesh, with the empty bands raised by HSE06's shift. Tauc's line is fitted where α is 30,000 to 200,000 per cm, and no gap is given where it ends well below the cells' lowest transitions. The index is at 633 nm, from ε∞ in a finite field, with that spectrum's dispersion.", "check_against_measurements": {"summary": "Against measurements on dense films and bulk glasses of oxides and oxynitrides, this method's mean error, and its root-mean-square error in a change, were: density 1% low and 5% (45 cases); Young's modulus 18% low and 21% (29 cases); index 1% high and 3% (34 cases); dielectric constant κ 3% low and 37% (76 cases); Tauc gap 13% low and 23% (31 cases, and 1 with no value). Over amorphous materials of all sorts, they were 1% high and 2% for 50 bond lengths, and 1% high and 13% for 53 coordination numbers. No formation energy or thermal conductivity was compared.", "properties": {"density": {"bar": "met", "least_change_taken_as_resolved": "12%"}, "Young's modulus": {"bar": "missed, with an error in a change of 21% (23% among films), against a bar of 11% and 64% for predicting no change", "least_change_taken_as_resolved": "26%"}, "refractive index": {"bar": "missed, with an error in a change of 4.1% among films, against a bar of 3.5% and 19% for predicting no change", "least_change_taken_as_resolved": "7%"}, "dielectric constant κ": {"bar": "missed, with an error in a change of 37% (45% among films), against a bar of 15% and 90% for predicting no change", "least_change_taken_as_resolved": "57%"}, "Tauc gap": {"bar": "missed, with an error in a change of 23%, against a bar of 9% and 39% for predicting no change", "least_change_taken_as_resolved": "26%"}, "mean bond length": {"bar": "missed, with an error in a change of 2.7% among films, against a bar of 2% and 22% for predicting no change", "least_change_taken_as_resolved": "4%"}, "mean coordination number": {"bar": "missed, with an error in a change of 13% (15% among films), against a bar of 10% and 69% for predicting no change", "least_change_taken_as_resolved": "17%"}}}, "known_limit": "In the comparison with measurements, five of nine films with much La or Zr had a calculated κ of 1.6 to 1.8 times the measured one, though two of LaLuO₃ had a third too little. So a rise in κ that comes from adding either may not be real.", "atoms_in_the_cell": {"Al": 7, "Ba": 9, "La": 19, "O": 58, "Ti": 5}, "density_g_per_cm3": 5.466, "youngs_modulus_gpa": 69.952, "mean_coordination": 6.1, "mean_bond_length_angstrom": 2.432, "formation_energy_ev_per_atom": -3.473, "static_dielectric_constant": 20.561, "refractive_index": 1.987, "tauc_gap_ev": 4.774, "bulk_modulus_gpa": 72.467, "shear_modulus_gpa": 26.119, "electronic_dielectric_constant": 3.831, "hse06_gap_between_levels_at_gamma_ev": 4.697, "failures": [], "structure_from_the_learned_potential": {"cubic_cell_side_angstrom": 11.73, "positions_angstrom": {"Al": [[7.627, 3.888, 2.232], [9.542, 7.553, 9.496], [4.773, 9.928, 4.322], [4.216, 11.211, 7.041], [2.956, 6.951, 11.693], [7.001, 0.237, 8.393], [0.38, 3.357, 9.557]], "Ba": [[5.296, 8.988, 10.067], [2.174, 1.071, 4.0], [8.773, 3.25, 8.809], [8.905, 1.307, 5.246], [5.113, 1.395, 10.853], [0.8, 1.286, 0.529], [3.623, 7.763, 6.596], [1.14, 1.526, 7.059], [8.959, 1.266, 0.605]], "La": [[3.739, 4.951, 9.21], [10.924, 10.612, 3.41], [3.114, 3.936, 1.501], [6.839, 5.486, 11.435], [0.025, 9.462, 6.702], [5.177, 7.176, 2.498], [1.723, 11.102, 9.536], [1.635, 7.403, 3.064], [3.518, 10.553, 1.445], [5.195, 2.626, 7.034], [8.488, 7.97, 1.406], [0.278, 5.188, 6.354], [11.648, 9.099, 0.258], [7.509, 5.483, 4.905], [9.657, 10.674, 9.407], [11.089, 5.196, 0.255], [5.501, 1.754, 2.981], [11.019, 3.52, 3.298], [7.905, 9.186, 6.213]], "O": [[3.732, 4.529, 6.589], [0.623, 3.181, 5.157], [10.831, 1.151, 2.784], [9.006, 6.141, 0.246], [11.385, 5.846, 2.747], [1.297, 1.832, 9.684], [6.51, 3.033, 1.131], [3.885, 3.369, 3.855], [3.603, 8.678, 3.906], [3.548, 10.932, 10.934], [10.769, 3.21, 10.724], [7.12, 4.45, 6.978], [4.131, 2.766, 8.943], [0.896, 3.608, 1.588], [2.11, 6.039, 5.038], [1.226, 10.473, 1.797], [3.716, 0.958, 6.211], [11.471, 11.27, 8.089], [2.87, 7.268, 9.955], [10.035, 5.315, 4.947], [5.251, 0.077, 8.381], [9.658, 10.382, 5.423], [6.232, 9.306, 3.386], [8.121, 6.49, 9.296], [8.732, 10.446, 1.875], [7.417, 1.469, 7.218], [1.264, 6.904, 0.482], [10.988, 6.605, 9.89], [6.421, 7.7, 0.348], [3.29, 5.823, 2.753], [5.23, 6.816, 8.475], [11.602, 7.744, 4.935], [9.437, 8.762, 10.835], [4.062, 5.516, 11.676], [3.483, 1.574, 1.445], [7.232, 0.294, 3.781], [10.786, 8.334, 2.353], [7.419, 3.205, 3.859], [4.339, 11.419, 3.538], [9.258, 3.629, 1.675], [0.718, 11.015, 5.101], [11.129, 11.21, 11.156], [11.362, 3.517, 7.949], [9.791, 8.588, 8.032], [2.833, 10.296, 7.666], [8.633, 7.481, 3.921], [7.585, 10.346, 8.168], [6.278, 4.519, 9.452], [1.348, 4.872, 9.81], [5.117, 6.062, 4.726], [7.264, 7.056, 6.639], [7.799, 0.799, 9.893], [0.714, 8.909, 9.743], [3.629, 8.229, 0.951], [5.145, 10.036, 6.029], [1.168, 7.099, 7.655], [7.02, 5.559, 2.31], [6.11, 11.564, 1.266]], "Ti": [[10.386, 6.919, 3.893], [1.028, 7.096, 9.428], [3.639, 4.999, 4.779], [6.808, 5.958, 8.094], [7.089, 10.761, 2.539]]}}, "structure_relaxed_by_dft": {"cubic_cell_side_angstrom": 11.67, "positions_angstrom": {"Al": [[7.615, 3.907, 2.173], [9.471, 7.499, 9.434], [4.772, 9.874, 4.322], [4.195, 11.156, 7.0], [2.94, 6.926, 11.614], [6.943, 0.204, 8.37], [0.364, 3.315, 9.509]], "Ba": [[5.34, 9.012, 9.927], [2.151, 1.074, 3.95], [8.718, 3.213, 8.79], [8.962, 1.33, 5.285], [5.089, 1.438, 10.798], [0.789, 1.267, 0.53], [3.627, 7.702, 6.579], [1.189, 1.505, 7.017], [8.913, 1.238, 0.622]], "La": [[3.673, 4.919, 9.117], [10.869, 10.523, 3.416], [3.104, 3.904, 1.479], [6.722, 5.473, 11.322], [0.054, 9.42, 6.713], [5.145, 7.143, 2.485], [1.722, 11.064, 9.498], [1.643, 7.409, 3.03], [3.541, 10.504, 1.449], [5.17, 2.612, 7.008], [8.421, 7.915, 1.392], [0.291, 5.142, 6.354], [11.583, 9.046, 0.24], [7.481, 5.461, 4.859], [9.598, 10.629, 9.373], [11.009, 5.161, 0.249], [5.513, 1.766, 2.973], [10.957, 3.496, 3.293], [7.875, 9.145, 6.205]], "O": [[3.694, 4.531, 6.583], [0.636, 3.158, 5.139], [10.803, 1.125, 2.793], [8.917, 6.09, 0.205], [11.32, 5.816, 2.73], [1.284, 1.798, 9.65], [6.48, 3.073, 1.073], [3.894, 3.331, 3.861], [3.585, 8.645, 3.908], [3.549, 10.868, 10.886], [10.71, 3.167, 10.687], [7.109, 4.398, 6.904], [4.014, 2.729, 8.87], [0.901, 3.567, 1.595], [2.086, 6.021, 5.015], [1.24, 10.378, 1.786], [3.727, 0.951, 6.14], [11.379, 11.269, 8.047], [2.85, 7.273, 9.89], [9.995, 5.305, 4.958], [5.191, 0.092, 8.356], [9.612, 10.372, 5.429], [6.205, 9.25, 3.372], [8.084, 6.401, 9.219], [8.711, 10.382, 1.901], [7.386, 1.413, 7.185], [1.242, 6.844, 0.434], [10.919, 6.556, 9.806], [6.346, 7.699, 0.322], [3.273, 5.756, 2.766], [5.205, 6.767, 8.476], [11.558, 7.788, 4.871], [9.375, 8.702, 10.773], [4.05, 5.504, 11.612], [3.474, 1.55, 1.443], [7.249, 0.307, 3.813], [10.721, 8.275, 2.302], [7.432, 3.209, 3.799], [4.367, 11.367, 3.536], [9.25, 3.625, 1.642], [0.737, 10.956, 5.087], [11.034, 11.157, 11.131], [11.276, 3.456, 7.904], [9.712, 8.536, 7.973], [2.79, 10.261, 7.607], [8.595, 7.461, 3.903], [7.451, 10.217, 8.217], [6.199, 4.415, 9.353], [1.323, 4.832, 9.738], [5.09, 6.034, 4.709], [7.174, 7.023, 6.597], [7.757, 0.782, 9.854], [0.665, 8.89, 9.625], [3.526, 8.169, 1.025], [5.149, 9.973, 6.029], [1.172, 7.069, 7.596], [6.988, 5.568, 2.279], [6.142, 11.566, 1.287]], "Ti": [[10.344, 6.894, 3.882], [1.011, 7.075, 9.373], [3.611, 4.977, 4.74], [6.764, 5.895, 8.028], [7.08, 10.721, 2.571]]}}, "run_times": ["melt and quench on the learned potential PET-MAD-S 1.6 (with VASP's single points, to correct its pressure), 6 runs (97 to 102 atoms): 4,691 to 7,178 s each on 4 vCPUs (AMD EPYC, Intel Xeon).", "r²SCAN+rVV10 relaxation in VASP, 6 runs (97 to 102 atoms): 691 to 4,965 s each on 16 vCPUs (AMD EPYC, Intel Xeon).", "r²SCAN response to a field in VASP, 4 runs (97 to 102 atoms): 3,032 to 5,124 s each on 16 vCPUs (AMD EPYC).", "r²SCAN+rVV10 force constants in VASP, 4 runs (97 to 102 atoms): 1,294 to 2,365 s each on 16 vCPUs (AMD EPYC, Intel Xeon).", "r²SCAN+rVV10 elastic constants in VASP, 6 runs (97 to 102 atoms): 1,716 to 3,848 s each on 16 vCPUs (AMD EPYC, Intel Xeon).", "HSE06 levels in VASP, 4 runs (97 to 102 atoms): 331 to 604 s each on 16 vCPUs (AMD EPYC, Intel Xeon).", "r²SCAN optical spectrum in VASP, 4 runs (97 to 102 atoms): 1,351 to 1,920 s each on 16 vCPUs (AMD EPYC, Intel Xeon)."]}